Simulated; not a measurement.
{"formula": "Cs2Hg2CrBr4", "space_group": "I4/mmm", "property": "effective masses", "method": {"name": "r²SCAN+rVV10 without spin–orbit coupling or phonons, as the bare bands' conductivity masses, averaged over each edge's carriers at 300 K", "program": "The DFT code and BoltzTraP2 26.3.1"}, "notes": ["A carrier's mass is the harmonic mean over directions.", "The distance to the next band is the least at one k-point, among the states within 0.1 eV of the edge.", "The masses are averaged over magnetic domains.", "Spin–orbit coupling on its heavy atoms can change the masses markedly.", "The moments are held in their order, which a real crystal may have lost at 300 K. Another order, even of nearly the same energy, can halve or double a heavy mass.", "The magnetic cell is 4 times as large as the crystal's primitive cell. That folds the bands, so the next band can be the same one, brought from another wavevector.", "The remaining notes are on the crystal's structure and ground state.", "Without a U, the gap in r²SCAN+rVV10 of a compound with moments on an open d shell can be several times too narrow.", "r²SCAN+rVV10 can choose the wrong magnetic order, or give one to a crystal that really has none."], "caution": "Some of these results are doubtful; see the notes after them.", "structure": {"cell": {"a": 8.074, "c": 9.134}, "sites": [["Cs", "4d", 0, 0.5, 0.25], ["Hg", "4e", 0, 0, 0.3245], ["Cr", "2a", 0, 0, 0], ["Br", "8h", 0.2218, 0.2218, 0]], "relaxed_in": "r²SCAN+rVV10", "starting_structure": "a calculated one from the Alexandria database"}, "values": {"electron_mass_mₑ": 5.7, "electron_masses_by_direction_mₑ": {"in the ab plane": 4.8, "along c": 9.3}, "electron_density_of_states_mass_mₑ": 6.0, "effective_density_of_conduction_states_at_300_K_per_cm3": 3.7e+20, "distance_to_the_next_conduction_band_of_its_spin_eV": 0.0, "hole_mass_mₑ": 2.2, "hole_masses_by_direction_mₑ": {"in the ab plane": 3.5, "along c": 1.2}, "hole_density_of_states_mass_mₑ": 1.7, "effective_density_of_valence_states_at_300_K_per_cm3": 5.7e+19, "distance_to_the_next_valence_band_of_its_spin_eV": 0.39}, "ground_state": {"method": "r²SCAN+rVV10", "program": "dft", "energy_above_hull_meV_per_atom": 30, "magnetic_order": "antiferromagnetic"}, "notes_on_the_results": {"notes": ["The gap of these bands, 1.01 eV, is well under HSE06's, 2.22, but HSE06 can overstate the gaps of such compounds, so either may be the nearer."], "on_the_method": {"known_error": "We have no test on magnets or on bands as narrow as its electrons', whose masses depend strongly on the functional, and whose real carriers often hop as small polarons."}}, "run_times": {"this_property": ["r²SCAN+rVV10 single point with band energies, 7 runs (36 atoms, 64 k-points, spin-polarised): from 23 s (bands at 1 k-point) to 5.4 min (bands at 320 k-points) on 16 vCPUs, summing to 18 min.", "BoltzTraP2, band interpolation and Boltzmann transport (36 atoms, 8 bands, 407 irreducible k-points): 7 s on 4 vCPUs (AMD EPYC).", "Together these used 4.8 vCPU-hours."]}}